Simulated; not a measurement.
{"material": "amorphous WO₃", "defect": "interstitial Cl", "method": "These results are calculated by density functional theory, in the hybrid HSE06 unless a key names another functional. The film is modelled by 6 periodic cells, with no surface, which were chosen from 7 for a low energy and a wide gap. First the learned potential PET-MAD-S 1.6 quenched them from the melt at about 70 K/ps, with springs to keep hot anions from pairing. r²SCAN then aged each by keeping whichever of over 100 local disturbances lowered it, and r²SCAN+rVV10 relaxed it to zero stress. Plain r²SCAN then relaxed its atoms once more. Each site is a random hollow of a cell. The film only relaxes about the defect, and isn't melted or annealed with it, so an impurity that was there during growth may be bonded otherwise. The search can move the defect by a bond or more, and to another place at each charge. Our plane-wave PAW DFT code relaxed each charge at fixed volume and spin, first in r²SCAN (500 eV) from distorted starts and from the neighbouring charges' structures, and then in HSE06 (450 eV) from the best of those, at Γ. Spin–orbit coupling and zero-point motion are left out. Charged cells have Kumagai and Oba's correction, and vertical levels that of Gake et al., both in our own code, with the film's dielectric constants from perturbation theory in r²SCAN, at Γ in one to three of its cells.", "known_error": "In our tests, mostly on vacancies, H and main-group guests in oxides and nitrides, a site's thermodynamic level in HSE06 moved by 0.05 eV in VASP at the same structures (root mean square), by 0.2 in a cell four times as large, and by 0.2 with 60% more starts, which moved a mean of six sites by 0.1. Most hardly moved, and a few by 1 eV or more. Those starts moved HSE06's vertical levels by 0.4 eV, and formation energies in both HSE06 and r²SCAN by 0.2, apart from two sites in Si₃N₄. Where we compared them, HSE06's gaps of such cells lay from about 1.5 eV under measured ones (SiO₂ and AlN) to about 1 over (Nb₂O₅), so whether a level near an edge is in a real film's gap isn't settled.", "check_against_measurements": "In HSE06, eleven vertical levels in amorphous oxides were 0.9 eV from measured absorption, photoemission and detrapping energies (root mean square), which misses our bar of 0.6, though an absorption also has the attraction that these leave out. The error in a change was 1.2 eV, against 2.1 for predicting none. HSE06's thermodynamic levels in two silicate glasses failed against redox potentials in melts: under 80% of pairs were in order, and changes were worse than predicting none. A melt compensates each charge and these cells don't, and the errors follow the defect's charge, by about 1 eV for each unit.", "definitions": "A level is the Fermi level at which two relaxed charges are equal in energy, whatever barrier lies between them. A vertical level keeps the atoms of its first charge, and has no attraction between electron and hole. Each method's edges are its own highest filled and lowest empty levels of the same cell with nothing added. They can be tail states, and they and the film's own traps can lie on the miscoordinated atoms that a fast quench leaves. U is the level at which a charge gains an electron less that at which it loses one. It is given only at sites where every carrier is on or beside the defect, so its mean needn't be the difference of the mean levels. A carrier counts as spread if under about half of it lies in a sphere of 15 atoms' volume. So small a cell can't hold a shallow, hydrogen-like state. A state with no unpaired electron is spin-restricted. Each method has its own state of each charge, which is the lowest that it found, except that one with a spread carrier has to be 0.7 eV lower to count, and one with a carrier trapped elsewhere 0.5 eV. Charges that weren't tried can be lower, as the film itself can trap further carriers. A bond is any contact within 0.45 Å of the covalent radii's sum that no third atom bridges at over 80°. Formation energies have the Fermi level at the method's own valence edge, and exchange atoms with Cl₂ molecules. They leave out what the glass itself gained, where undoing the defect shows a gain. An atom's spin or share is that in its Voronoi cell.", "charges_tried": ["+1", "0", "−1"], "site": "1 of 6", "place_angstrom": [5.69, 3.0, 11.46], "the_host_cells_atoms_by_number_of_bonds_in_r2scan": {"O": {"1": 15, "2": 64, "3": 2}, "W": {"4": 1, "5": 11, "6": 15}}, "structure_before_relaxing_made_from_the_r2scan_host": {"lattice_angstrom": [[7.698, -0.561, 0.898], [-0.561, 14.321, 0.004], [0.907, 0.011, 14.801]], "positions_angstrom": {"O1": [1.35, 9.5, 7.92], "O2": [3.73, 1.76, 2.95], "O3": [6.06, 6.35, 1.94], "O4": [3.58, 9.76, 12.14], "O5": [6.29, 10.19, 11.89], "O6": [10.1, 3.61, 9.81], "O7": [5.3, 1.0, 10.21], "O8": [7.81, 2.11, 10.06], "O9": [10.26, 9.09, 4.66], "O10": [-0.92, -0.09, 4.93], "O11": [8.85, 5.37, 15.01], "O12": [6.98, 7.35, 10.54], "O13": [1.47, 10.93, 5.85], "O14": [10.16, 1.88, 11.82], "O15": [6.04, 0.47, 13.98], "O16": [12.64, 7.96, 5.04], "O17": [3.41, 7.59, 2.33], "O18": [2.94, 11.73, 7.85], "O19": [9.33, 4.67, 7.25], "O20": [7.71, 2.51, 12.82], "O21": [6.68, 5.74, 7.9], "O22": [13.32, 10.51, 4.89], "O23": [8.38, 12.3, 5.19], "O24": [4.68, 11.65, 13.75], "O25": [2.79, 12.42, 12.19], "O26": [9.25, 10.91, 2.98], "O27": [7.54, -0.59, 10.08], "O28": [14.45, 11.84, 2.8], "O29": [15.32, 9.04, 5.65], "O30": [7.5, 1.92, 3.49], "O31": [13.77, 7.51, 7.34], "O32": [2.96, 8.09, 13.92], "O33": [8.05, 4.69, 2.91], "O34": [3.86, 0.63, 12.33], "O35": [0.86, 11.74, 9.44], "O36": [11.8, 11.4, 2.44], "O37": [4.53, 11.26, 10.05], "O38": [1.59, 0.71, 1.72], "O39": [5.66, 7.35, 14.58], "O40": [6.41, 5.96, 4.95], "O41": [5.16, 14.16, 3.34], "O42": [6.26, 4.53, 14.89], "O43": [10.97, 11.66, 4.98], "O44": [2.15, 10.61, 14.28], "O45": [1.21, 7.3, 3.85], "O46": [2.71, 8.28, 6.01], "O47": [2.48, 6.06, 0.59], "O48": [1.61, 8.01, 11.43], "O49": [3.02, 2.79, 6.29], "O50": [3.92, 9.3, 8.51], "O51": [3.57, -0.01, 6.26], "O52": [0.04, 13.15, 12.0], "O53": [5.75, 1.41, 7.74], "O54": [0.39, 8.53, 13.76], "O55": [9.5, 4.7, 12.18], "O56": [-0.97, 11.02, 7.58], "O57": [8.79, 0.45, 14.3], "O58": [4.68, 4.62, 6.33], "O59": [1.46, 1.26, 4.37], "O60": [5.32, 12.97, 8.17], "O61": [3.41, 4.15, 13.48], "O62": [2.15, 3.82, 3.98], "O63": [4.08, 6.82, 7.68], "O64": [5.48, 3.75, 3.25], "O65": [5.77, 1.68, 1.38], "O66": [7.61, 4.64, 10.55], "O67": [0.95, 3.47, 14.45], "O68": [15.32, 14.36, 8.68], "O69": [1.82, 7.13, 9.02], "O70": [3.18, 13.22, 14.75], "O71": [7.22, 6.05, 12.89], "O72": [12.82, 10.08, 7.37], "O73": [0.56, 13.01, 6.88], "O74": [9.86, 2.79, 2.2], "O75": [5.25, 1.82, 5.08], "O76": [3.35, 1.48, 8.54], "O77": [2.06, 13.84, 10.21], "O78": [3.59, 6.15, 4.65], "O79": [10.97, 9.08, 1.63], "O80": [5.22, 13.01, 11.88], "O81": [1.01, 10.56, 11.9], "W82": [2.88, 4.51, 5.45], "W83": [3.47, 1.08, 10.26], "W84": [5.54, 6.21, 6.75], "W85": [8.1, 6.28, 11.2], "W86": [1.76, 9.12, 12.82], "W87": [7.0, 0.78, 9.23], "W88": [1.99, 2.05, 2.68], "W89": [13.01, 11.81, 3.7], "W90": [4.63, 11.38, 8.18], "W91": [3.36, 11.4, 15.31], "W92": [4.3, 1.49, 6.63], "W93": [13.62, 8.93, 6.13], "W94": [6.47, 5.24, 3.3], "W95": [7.61, 1.66, 14.37], "W96": [0.75, 11.34, 7.63], "W97": [2.8, 7.82, 4.11], "W98": [1.26, 12.29, 11.23], "W99": [5.77, 1.7, 3.2], "W100": [4.83, 11.04, 11.89], "W101": [2.71, 8.23, 7.85], "W102": [3.22, 7.78, 0.5], "W103": [7.18, 5.96, 14.72], "W104": [0.7, -0.03, 5.43], "W105": [4.22, 13.72, 13.23], "W106": [9.05, 3.36, 11.13], "W107": [2.44, 4.53, 14.81], "W108": [9.48, 10.79, 4.98], "Cl109": [5.69, 3.0, 11.46]}}, "gap_in_hse06_ev": 3.86, "gap_in_r2scan_ev": 2.8, "levels": [{"charges": "+1/0", "above_valence_edge_in_hse06_ev": 2.6, "below_conduction_edge_in_hse06_ev": 1.26, "above_valence_edge_in_r2scan_ev": 1.57}, {"charges": "0/−1", "above_valence_edge_in_hse06_ev": 1.39, "below_conduction_edge_in_hse06_ev": 2.47, "above_valence_edge_in_r2scan_ev": 0.63}, {"charges": "+1/−1", "above_valence_edge_in_hse06_ev": 1.99, "below_conduction_edge_in_hse06_ev": 1.86, "above_valence_edge_in_r2scan_ev": 1.1}], "vertical_levels": [{"from_charge": "0", "to_charge": "−1", "above_valence_edge_in_hse06_ev": 2.93, "below_conduction_edge_in_hse06_ev": 0.92}, {"from_charge": "−1", "to_charge": "0", "above_valence_edge_in_hse06_ev": 0.23, "below_conduction_edge_in_hse06_ev": 3.62}], "u_by_charge_in_hse06_ev": {"0": -1.21}, "states_in_hse06": [{"charge": "+1", "unpaired_electrons": 0, "carriers": "on or beside the defect", "lowest_of_the_charges_tried_at_fermi_levels": "below 1.99 eV", "formation_energy_in_hse06_ev": -1.41, "formation_energy_in_r2scan_ev": -0.79, "correction_included_in_hse06_ev": 0.2, "bonds_of_the_added_Cl": "O at 1.66 Å", "new_bonds_between_anions": ["O66–Cl109 at 1.66 Å"], "unpaired_electrons_tried_in_either_method": [0, 2], "starts": {"HSE06": 1, "r²SCAN": 24}, "largest_force_ev_per_angstrom": 0.021, "relaxed_positions_of_atoms_that_moved_over_0.15_angstrom": {"O2": [3.74, 1.97, 2.98], "O6": [9.87, 3.49, 9.74], "O7": [5.28, 0.83, 10.18], "O45": [1.18, 7.34, 4.04], "O55": [9.31, 4.7, 12.0], "O56": [-0.87, 10.84, 7.6], "O66": [7.38, 4.66, 10.65], "W85": [8.23, 6.41, 11.28], "W106": [8.96, 3.19, 11.12], "Cl109": [5.75, 4.45, 10.41]}}, {"charge": "0", "unpaired_electrons": 1, "carriers": "on or beside the defect", "formation_energy_in_hse06_ev": 1.18, "formation_energy_in_r2scan_ev": 0.78, "bonds_of_the_added_Cl": "W at 2.53 Å", "atoms_with_most_spin": [{"atom": "Cl109", "spin": 0.66}, {"atom": "O14", "spin": 0.32, "from_the_added_atom_angstrom": 2.4, "bonds": "W at 1.91, W at 1.99 Å"}], "unpaired_electrons_tried_in_either_method": [1], "starts": {"HSE06": 1, "r²SCAN": 17}, "largest_force_ev_per_angstrom": 0.024, "relaxed_positions_of_atoms_that_moved_over_0.15_angstrom": {"O2": [3.74, 1.98, 2.98], "O6": [9.9, 3.52, 9.78], "O7": [5.28, 0.56, 10.07], "O8": [7.62, 2.08, 10.08], "O17": [3.23, 7.6, 2.34], "O37": [4.68, 11.23, 10.06], "O45": [1.15, 7.37, 4.05], "O56": [-0.85, 10.86, 7.62], "O77": [2.01, 13.99, 10.28], "W106": [8.89, 3.34, 11.12], "Cl109": [4.62, 3.34, 10.9]}}, {"charge": "−1", "unpaired_electrons": 0, "lowest_of_the_charges_tried_at_fermi_levels": "above 1.99 eV", "formation_energy_in_hse06_ev": 2.57, "formation_energy_in_r2scan_ev": 1.41, "correction_included_in_hse06_ev": -0.04, "bonds_of_the_added_Cl": "W at 2.32 Å", "unpaired_electrons_tried_in_either_method": [0, 2], "starts": {"HSE06": 1, "r²SCAN": 13}, "largest_force_ev_per_angstrom": 0.025, "relaxed_positions_of_atoms_that_moved_over_0.15_angstrom": {"O2": [3.7, 2.02, 2.99], "O6": [9.87, 3.48, 9.73], "O7": [5.25, 0.49, 10.03], "O8": [7.51, 2.1, 9.99], "O14": [9.73, 1.7, 11.69], "O17": [3.2, 7.59, 2.32], "O20": [7.51, 2.54, 12.87], "O27": [7.72, -0.59, 10.14], "O37": [4.69, 11.21, 10.08], "O42": [6.19, 4.67, 14.81], "O45": [1.16, 7.38, 4.09], "O54": [0.38, 8.62, 13.62], "O55": [9.35, 4.59, 12.08], "O56": [-0.84, 10.83, 7.62], "O60": [5.48, 12.88, 8.19], "O61": [3.23, 4.11, 13.47], "O67": [0.78, 3.57, 14.49], "O76": [3.42, 1.61, 8.58], "O77": [2.1, 13.99, 10.31], "O80": [5.33, 12.96, 11.98], "O81": [1.17, 10.58, 11.75], "W83": [3.56, 1.27, 10.3], "W87": [6.95, 0.61, 9.23], "W98": [1.4, 12.41, 11.17], "W106": [8.85, 3.25, 11.04], "Cl109": [4.74, 3.15, 10.97]}}]}